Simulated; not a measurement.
{"formula": "CsLiZnPo2", "space_group": "I-4m2", "property": "refractive index and optical absorption", "method": {"name": "r²SCAN with spin–orbit coupling, by independent particles, with the shift that would give HSE06's gap without the coupling, and without excitons, local fields or phonons", "program": "dft", "known_error": "In our tests it missed 15 measured gaps of compounds of Tl, Pb or Bi by 0.4 eV on average, mostly too low, and eight refractive indices were 4% too high."}, "notes": ["Each transition is smeared by 0.1 eV, which limits how well an onset is placed.", "The remaining notes are on the crystal's structure and ground state.", "Nearly all the compounds of Po from which the hull is built are copies of like elements' compounds, so a missing competing phase is likelier than usual.", "The ground state's two gaps alone don't show whether spin–orbit coupling has inverted the bands.", "Without spin–orbit coupling, the gap in r²SCAN+rVV10 of a compound of Pb, Bi or Po can be far wider than the real one, as it is in PbTe and Bi₂Te₃.", "With spin–orbit coupling a gap in r²SCAN+rVV10 is usually too narrow, unless the bands are inverted, so it needn't be nearer the real one than the gap without."], "structure": {"cell": {"a": 4.572, "c": 15.733}, "sites": [["Cs", "2a", 0, 0, 0], ["Li", "2c", 0, 0.5, 0.25], ["Zn", "2d", 0, 0.5, 0.75], ["Po", "4e", 0, 0, 0.3544]], "relaxed_in": "r²SCAN+rVV10", "starting_structure": "a guess, made by putting other elements into another crystal's structure, with its cell estimated from like compounds, by learned potentials and a fit to DFT's volumes"}, "values": {"refractive_index_at_long_wavelengths": 2.76, "electronic_permittivity": 7.62, "refractive_index_at_589_nm": 3.1, "refractive_index_at_589_nm_by_polarisation": {"across c": 3.22, "along c": 2.86}, "birefringence_at_long_wavelengths": 0.097, "birefringence_at_589_nm": 0.359, "abbe_number": null, "onset_of_direct_absorption_at_1_per_μm_eV": 0.93, "onset_above_band_gap_eV": 0.09, "onset_of_direct_absorption_at_10_per_μm_eV": 2.03, "direct_absorption_at_589_nm_per_μm": 12, "efficiency_of_an_ideal_solar_cell_0.5_μm_thick_by_direct_absorption_percent": 25.3}, "ground_state": {"method": "r²SCAN+rVV10", "program": "dft", "energy_above_hull_meV_per_atom": 0, "magnetic_order": "none"}, "notes_on_the_results": {"notes": ["Every transition is moved up by 0.27 eV, which without the coupling would make the least direct gap 1.54 eV, as in HSE06. The coupling narrows r²SCAN's least direct gap by 0.71 eV, to 0.57 eV, which the shift makes 0.84 eV. It narrows r²SCAN's band gap by 0.71 eV, and the same change turns the 1.54 eV in HSE06 into 0.84 eV.", "The polarisations' onsets lie close together: their spread, from where one reaches 1 per μm to where all do, is 0.02 eV.", "Up to 8 eV, the mean ε₂, smoothed by 0.1 eV, has peaks of 4.1 at 2.3 eV, 4.9 at 2.9 eV and 9.6 at 4.9 eV.", "Light of 589 nm lies above the direct gap, so the index there is the real part of a complex one, which we haven't tested and which can change fast with the wavelength. The mean index doesn't rise from 656 nm to 486, where it is 3.04 and 2.90, so it has no Abbe number.", "Sunlight (AM1.5G) offers 52.5 mA/cm² above the band gap of 0.84 eV, of which a film 500 nm thick on a mirror, with no reflection at its front, absorbs 49.8. With only the radiative loss of a perfect absorber with that gap, a film's efficiency would be 25.3%.", "Without the coupling, by the same functional and shift, absorption would reach 1 per μm at 1.61 eV, which is 0.07 eV above its band gap of 1.54 eV; at 589 nm the absorption would be 4.5 per μm and the index 2.96; a film's efficiency would be 28.7%."]}, "run_times": {"this_property": ["r²SCAN single point, 2 runs (5 atoms): 8 s (75 k-points) and 13 s (243 k-points) on 4 vCPUs (Intel Xeon).", "r²SCAN single point with band energies, 4 runs (5 atoms, 75 k-points): from 9 s (bands at 3 k-points) to 20 s (bands at 54 k-points) on 4 vCPUs (Intel Xeon), summing to 49 s.", "HSE06 single point with band energies (5 atoms, 147 k-points, bands at 2 k-points): 58 s on 16 vCPUs (Intel Xeon).", "r²SCAN+SOC single point with band energies (5 atoms, 75 k-points, with a search for the band edges over many further k-points): 45 s on 16 vCPUs (AMD EPYC).", "r²SCAN+SOC single point with independent-particle optics (5 atoms, 243 k-points, 15,552-point k-mesh for the optics, 58 empty bands): 9.4 min on 32 vCPUs (AMD EPYC).", "r²SCAN single point with independent-particle optics (5 atoms, 243 k-points, 15,552-point k-mesh for the optics, 29 empty bands): 6.5 min on 16 vCPUs (Intel Xeon).", "r²SCAN single point with independent-particle optics (5 atoms, 100 k-points, 29 empty bands, k·p interpolation between the k-points): 2.2 min on 4 vCPUs (Intel Xeon).", "Together these used 7.4 vCPU-hours."]}}